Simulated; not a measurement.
{"formula": "CuNiCrO4", "space_group": "Imma", "property": "orbital make-up of the electronic states", "method": {"name": "r²SCAN+U (U = 3 eV on Cu, 2.4 eV on Ni and 1 eV on Cr), with Löwdin's projections of the states", "program": "our DFT code", "known_error": "In our tests on eleven compounds of Cr to Ni, VASP's U, which acts on other orbitals than our DFT code's, gave the d states 1 to 9 points more of the valence edge, in one made the lowest empty state another band's, and moved the d states' centre up by up to 0.4 eV and the anion's p down by up to 0.6 in the five where those were compared, while another choice of orbitals often changes a share by 10 to 60% of itself."}, "notes": ["Our DFT code projects the states on free atoms' orbitals, made orthogonal by Löwdin's method, and our own script averages over energy, so counts and shares are approximate.", "A shell's centre is the mean energy of the middle 80% of its filled states, over all its element's atoms, and its marks are the means around their 10% and 90% points. Its count includes its share of the bonds, so a formally empty shell has one too.", "What a shell has below the lowest energy that is counted, as in the 2s bands of N, O and F, is left out, so its count can be short.", "Energies are from the Fermi level, and states are counted down to −12 eV. A shell may have gaps between its marks, so its centre is a mean and needn't be a level. Weight in a distant band can pull a mark far out, and the centre too.", "The U lowers the filled states of the shell that it acts on and raises the empty ones, so these figures depend on its size.", "Densities of states are of both spins, and are converged to about 5%, except beside narrow peaks and in dips. Those at the Fermi level are averaged over about 0.1 eV, so beside a steep edge they take in its tail.", "The rest of the states lies in shells that aren't named, such as most elements' outer s, or in no orbital, as between the atoms. Most metals' empty p shells aren't projected on, so their neighbours' counts and shares take in part of that weight.", "The remaining notes are on the crystal's structure and ground state.", "r²SCAN+U can choose the wrong magnetic order, or give one to a crystal that really has none."], "caution": "The crystal's structure or ground state is in some doubt; see the notes after the results.", "structure": {"cell": {"a": 5.893, "b": 5.961, "c": 7.961}, "sites": [["Cu", "4e", 0, 0.25, 0.632], ["Ni", "4a", 0, 0, 0], ["Cr", "4c", 0.25, 0.25, 0.25], ["O", "8h", 0, 0.0339, 0.2574], ["O", "8i", 0.2187, 0.25, 0.0084]], "relaxed_in": "r²SCAN+U (U = 3 eV on Cu, 2.4 eV on Ni and 1 eV on Cr)", "starting_structure": "a calculated one from the Alexandria database"}, "values": {"filled_shells": {"Cu 3d": {"electrons_per_atom": 9.2, "centre_eV": -3.5, "lower_mark_eV": -5.8, "upper_mark_eV": -1.5}, "Ni 3d": {"electrons_per_atom": 8.1, "centre_eV": -3.43, "lower_mark_eV": -6.0, "upper_mark_eV": -1.5}, "Cr 3d": {"electrons_per_atom": 4.0, "centre_eV": -2.7, "lower_mark_eV": -6.0, "upper_mark_eV": -0.4}, "O 2p": {"electrons_per_atom": 5.0, "centre_eV": -3.86, "lower_mark_eV": -6.2, "upper_mark_eV": -1.2}}, "states_at_the_fermi_level_per_eV_per_atom": 0.3, "mean_states_per_eV_per_atom_in_ranges_from_the_fermi_level": {"−1.5 to 0 eV": 0.56, "−0.3 to 0 eV": 0.43, "0 to 0.3 eV": 0.18, "0 to 1.5 eV": 0.19}, "shares_at_the_fermi_level_percent": {"O 2p": 46, "Cr 3d": 31, "Ni 3d": 10, "Cu 3d": 8, "the rest": 4}, "states_at_the_fermi_level_per_eV_per_atom_of_its_element": {"Cu 3d": 0.16, "Ni 3d": 0.2, "Cr 3d": 0.65, "O 2p": 0.24}}, "ground_state": {"method": "r²SCAN+U", "program": "our DFT code", "energy_above_hull_meV_per_atom": 46, "magnetic_order": "ferrimagnetic"}, "notes_on_the_results": {"notes": ["Within 1.5 eV of the Fermi level the density of states, per eV and atom and averaged over about 0.1 eV, is highest (0.92) at −1.10 eV. Within 1.5 eV of the Fermi level it is lowest (0.001) at the upper end of that range.", "The remaining notes are on the crystal's structure and ground state.", "The electrons with a U may settle in several states, and this is the lowest that a search found in this cell.", "The crystal comes out as a metal with its U, which suits insulators: a U favours moments, and an order of charges or orbitals that would open a gap can be missed."]}, "run_times": {"this_property": ["Our DFT code, r²SCAN+U single point with density of states (14 atoms, 9×9×9 k-mesh, 16×16×16 k-mesh for the density of states, spin-polarised): 2.1 min on 16 vCPUs (AMD EPYC)."]}}